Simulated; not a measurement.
{"formula": "Br3Cl", "space_group": "P-1", "property": "spin–orbit splittings at the band edges", "method": {"name": "r²SCAN with spin–orbit coupling", "program": "dft", "known_error": "In our tests on 11 semiconductors with no atom heavier than tellurium, r²SCAN's split-off energies were typically 5% under the measured ones (in Carrier and Wei, arXiv:cond-mat/0403409), while its gaps are usually too narrow, and its spin splittings have had only one test against measurement (Sakano et al., arXiv:1205.3005)."}, "notes": ["The bands, and so the gap, were made self-consistent with spin–orbit coupling, with no atom moved.", "The crystal has an inversion, which with time reversal keeps every level twofold, so no band's spins are split.", "Coordinates of k are in the reciprocal axes of the conventional cell.", "The remaining notes are on the crystal's structure and ground state.", "In a crystal of molecules, the gap in r²SCAN+rVV10 was typically 35 to 45% narrower than by G₀W₀ in our tests."], "caution": "The crystal's structure or ground state is in some doubt; see the notes after the results.", "values": {"r²SCAN_gap_without_the_coupling_eV": 2.02, "r²SCAN_gap_with_the_coupling_eV": 1.98, "valence_top_at": "near k = (0.5, −0.5, 0.17)", "conduction_bottom_at": "near k = (0.2, −0.31, 0.43)", "valence_spin_splitting_meV": 0, "valence_spin_splitting_coefficient_α_eV_Å": 0, "conduction_spin_splitting_meV": 0, "conduction_spin_splitting_coefficient_α_eV_Å": 0}, "structure": {"cell": {"a": 5.62, "b": 5.51, "c": 8.558, "alpha": 100.82, "beta": 91.3, "gamma": 101.07}, "sites": [["Br", "2i", 0.1191, 0.2823, 0.2795], ["Br", "2i", 0.2155, 0.3239, 0.5987], ["Br", "2i", 0.3717, -0.0087, 0.2012], ["Cl", "2i", 0.3061, 0.3472, 0.8612]], "relaxed_in": "r²SCAN+rVV10", "starting_structure": "a calculated one from the Open Quantum Materials Database"}, "ground_state": {"method": "r²SCAN+rVV10", "program": "dft", "energy_above_hull_meV_per_atom": 20, "magnetic_order": "none"}, "notes_on_the_results": {"notes": ["Without the coupling, neither edge is a threefold level that lies clear of the other bands, so no split-off energy is given.", "The remaining notes are on the crystal's structure and ground state.", "The crystal's relaxation moved far from the starting structure."]}, "run_times": {"this_property": ["r²SCAN single point (8 atoms, 40 k-points): 9 s on 4 vCPUs (Intel Xeon).", "r²SCAN single point (8 atoms, 168 k-points): 8 s on 16 vCPUs (Intel Xeon).", "r²SCAN single point with band energies (8 atoms, 40 k-points, bands at 146 k-points): 8 s on 16 vCPUs (Intel Xeon).", "r²SCAN single point with band energies, 2 runs (8 atoms, 40 k-points): 13 s (bands at 30 k-points) and 15 s (bands at 74 k-points) on 4 vCPUs (Intel Xeon).", "r²SCAN+SOC single point with band energies (8 atoms, 40 k-points, with a search for the band edges over many further k-points): 8 s on 16 vCPUs (Intel Xeon).", "Together these used 8.9 vCPU-minutes."]}}